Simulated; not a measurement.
{"formula": "Hf3FeSn", "space_group": "P2_1/m", "property": "magnetic ground state among collinear orders", "method": {"name": "r²SCAN", "program": "dft", "known_error": "On metals of V to Ni other than oxides and halides in our tests, it told rightly whether a magnet has a net moment or is an antiferromagnet in 82 of 96, made strong magnets' net moments 14% too large on average, and gave moments to 13 of 22 that have no magnetic order. Its competing phases and elements may have used any of our builds. Put on one zero, their energies agreed within 0.13 meV per atom in nine of ten, but about one magnetic run in fifty ended in another state."}, "notes": ["The moments are spins alone, and a site's is that within a sphere whose radius is about 0.4 of its atom's shortest bond.", "A label such as Hf1 counts that element's sites, in the structure's order.", "The values with spin–orbit coupling rest on a further run, with no atom moved and the spins started along c. All the others leave it out.", "r²SCAN puts the magnetic metals Cr, Fe and Co too low in energy beside many of their compounds, so one that has been made can seem unstable, most of all where that element is among its competing phases.", "Plain r²SCAN's moments in the antiferromagnetic metals that we tested were about right where the measured ones are large, but 1 to 2 μB too high where those are about 2 μB or less. Plain r²SCAN also gives moments, small or large, to many metals that have no magnetic order."], "caution": "Some of these results are doubtful; see the notes after them.", "values": {"magnetic_order": "antiferromagnetic", "kind_of_order_is_decided_in_this_method": false, "net_moment_μB_per_formula_unit": 0.0, "site_moments_μB": {"Hf1": [0.11, -0.11], "Hf2": [0.1, -0.1], "Hf3": [0.12, -0.12], "Fe": [1.44, -1.44]}, "with_spin_orbit": {"sizes_of_spin_moments_μB": {"Fe": 1.45}}, "without_it_on_the_same_k_points": {"sizes_of_spin_moments_μB": {"Fe": 1.45}}, "list_of_orders": [{"order": "parallel spins", "energy_meV_per_magnetic_atom": 0}, {"order": "the ground state's order (spins opposed in none of the Fe–Fe pairs at 2.23 Å, none at 7.25 Å and all at 7.33 Å)", "energy_meV_per_magnetic_atom": 0.6}, {"order": "spins opposed in none of the Fe–Fe pairs at 2.23 Å, all at 7.25 Å and all at 7.33 Å", "energy_meV_per_magnetic_atom": 2.7}, {"order": "spins opposed in none of the Fe–Fe pairs at 2.23 Å, all at 7.25 Å and none at 7.33 Å", "energy_meV_per_magnetic_atom": 5.9}, {"order": "spins opposed in all of the Fe–Fe pairs at 2.23 Å, all at 7.25 Å and none at 7.33 Å (1.1 μB on Fe)", "energy_meV_per_magnetic_atom": 120}]}, "structure": {"cell": {"a": 7.611, "b": 3.836, "c": 7.63, "beta": 114.94}, "sites": [["Hf", "2e", 0.0356, 0.25, 0.2091], ["Hf", "2e", 0.3281, 0.25, 0.9072], ["Hf", "2e", 0.6665, 0.25, 0.4097], ["Fe", "2e", 0.0724, 0.25, 0.5664], ["Sn", "2e", 0.6712, 0.25, 0.8009]], "relaxed_in": "r²SCAN", "starting_structure": "a calculated one from the Alexandria database"}, "ground_state": {"method": "r²SCAN", "program": "dft", "energy_above_hull_meV_per_atom": 127}, "notes_on_the_results": {"notes": ["By their coarse meshes of k-points, the list's energies can be several meV off.", "The magnetic order is undecided, since the lowest states are too close to rank with confidence. One of them has a net moment of 0.9 μB per formula unit, and the values are for another. Spins are parallel out to 7.26 Å, and opposed in all of the Fe–Fe pairs at 7.32 Å and in all at 7.40 Å. The spins form (001) layers 0.9 to 6.0 Å apart, two up and two down.", "This is the lowest state found from 16 collinear starts. The list's distances and energies, per Fe, are from rougher runs with fewer k-points, on the structure relaxed from parallel spins. With the two compared states relaxed and with the full k-points, this state lies 0.4 meV per Fe below parallel spins. The list leaves out further states, from +41 up."]}}